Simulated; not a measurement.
{"formula": "CuMg4Al9Si9O36", "space_group": "P2", "property": "Bader charges", "method": {"name": "r²SCAN, with Bader's analysis of the density", "program": "our DFT code", "known_error": "In our tests on over 100 crystals, our DFT code's and VASP's mean charges of an element differed by 0.01 e in the median, and by about 0.3 e at most, in perchlorates, where our DFT code's match a calculation with all the electrons."}, "notes": ["Sites are numbered by element in the order of the structure's list, and are given only where an element's atoms differ by 0.05 e or more.", "A Bader charge is not an oxidation state: in a salt it's usually smaller, and in an alloy it also counts how the atoms share the space.", "Our own script averages the atoms' charges, and gives any maximum of the density on a bond between two like atoms of a non-metal or metalloid to those atoms.", "The remaining notes are on the crystal's structure and ground state.", "r²SCAN binds monovalent Cu in oxides too weakly against divalent Cu and the metal, by about 0.1 eV for each Cu atom in our test against measurement. So it makes Cu₂O unstable against CuO and Cu, though the real one is stable.", "r²SCAN puts Cu's and Ag's filled d levels too high, so such a compound's gap is typically 0.8 to 1.5 eV too narrow, and can close."], "structure": {"cell": {"a": 9.725, "b": 9.417, "c": 9.75, "beta": 119.55}, "sites": [["Cu", "1a", 0, -0.0159, 0], ["Mg", "2e", 0.3398, 0.7351, 0.6769], ["Mg", "2e", 0.3415, 0.2375, 0.6793], ["Al", "1b", 0, 0.2357, 0.5], ["Al", "1b", 0, 0.7375, 0.5], ["Al", "1c", 0.5, 0.2387, 0], ["Al", "1d", 0.5, 0.2413, 0.5], ["Al", "1d", 0.5, 0.7332, 0.5], ["Al", "2e", 0.2576, 0.4868, 0.8923], ["Al", "2e", 0.3541, 0.9868, 0.1014], ["Si", "1c", 0.5, 0.7355, 0], ["Si", "2e", 0.0959, 0.9864, 0.7279], ["Si", "2e", 0.1158, 0.4883, 0.3866], ["Si", "2e", 0.2743, 0.9856, 0.392], ["Si", "2e", 0.3728, 0.4872, 0.2681], ["O", "2e", 0.0598, 0.4968, 0.7551], ["O", "2e", 0.0931, 0.9838, 0.3504], ["O", "2e", 0.1371, 0.1272, 0.6579], ["O", "2e", 0.1389, 0.8449, 0.6594], ["O", "2e", 0.1425, 0.3437, 0.4909], ["O", "2e", 0.147, 0.629, 0.4988], ["O", "2e", 0.1678, 0.9865, 0.9191], ["O", "2e", 0.2466, 0.4893, 0.3311], ["O", "2e", 0.2824, 0.9781, 0.2326], ["O", "2e", 0.2915, 0.4879, 0.0831], ["O", "2e", 0.3469, 0.3421, 0.8592], ["O", "2e", 0.3532, 0.1288, 0.4934], ["O", "2e", 0.354, 0.6404, 0.8721], ["O", "2e", 0.3576, 0.8469, 0.502], ["O", "2e", 0.4673, 0.834, 0.1182], ["O", "2e", 0.4765, 0.1297, 0.1331], ["O", "2e", 0.4838, 0.3471, 0.3462], ["O", "2e", 0.4842, 0.6281, 0.3453]], "relaxed_in": "r²SCAN", "starting_structure": "a calculated one from the Materials Project"}, "values": {"mean_charges_e": {"Cu": 0.74, "Mg": 1.78, "Al": 2.58, "Si": 3.35, "O": -1.7}, "charges_of_unlike_sites_e": {"O1": -1.69, "O2": -1.71, "O3": -1.7, "O4": -1.7, "O5": -1.7, "O6": -1.7, "O7": -1.63, "O8": -1.7, "O9": -1.68, "O10": -1.69, "O11": -1.71, "O12": -1.71, "O13": -1.71, "O14": -1.71, "O15": -1.71, "O16": -1.71, "O17": -1.71, "O18": -1.7}, "mean_basin_volumes_Å3": {"Cu": 19.5, "Mg": 4.8, "Al": 3.6, "Si": 2.7, "O": 17.4}}, "ground_state": {"method": "r²SCAN", "program": "our DFT code", "energy_above_hull_meV_per_atom": 36, "magnetic_order": "none"}, "notes_on_the_results": {"notes": ["The basins leave out 7% of the cell, where the density is under 0.001 electrons per bohr³."]}, "run_times": {"this_property": ["Our DFT code, r²SCAN single point with Bader charges (59 atoms, 60 k-points): 59 s on 16 vCPUs (AMD EPYC)."]}}